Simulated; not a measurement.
{"formula": "Ti8NiRh3", "space_group": "P4/mmm", "property": "relaxed structure and formation energy", "method": {"name": "r²SCAN", "program": "dft", "known_error": "On alloys and other crystals with few anions or none in our tests, it missed measured formation enthalpies by 0.05 eV per atom and volumes by 1.5% on average. Its competing phases and elements may have used any of our builds. Put on one zero, their energies agreed within 0.13 meV per atom in nine of ten, but about one magnetic run in fifty ended in another state."}, "notes": ["A learned potential took the relaxation's first steps, and DFT finished it. No distortion of lower symmetry was looked for, except any that an order of spins or orbitals brings, so the crystal may be unstable against one.", "The hull is built from a list of measured and predicted phases of these elements, in the same method. Most of those were relaxed by a learned potential and then loosely by DFT, which in a few left the potential's cell as it was.", "In our tests the cohesive energies of 22 transition metals missed by 0.4 eV per atom on average, and a compound carries its elements' errors in proportion.", "The states at the Fermi level are averaged over about 0.1 eV.", "A label such as Ti1 counts that element's sites, in the structure's order.", "The formation energy is relative to ω-Ti (lower in r²SCAN than its usual form), ferromagnetic fcc Ni and fcc Rh.", "Our list of phases has no other structure of this formula, so none was compared."], "structure": {"cell": {"a": 3.04, "c": 19.515}, "sites": [["Ti", "2g", 0, 0, 0.1662], ["Ti", "2g", 0, 0, 0.3293], ["Ti", "2h", 0.5, 0.5, 0.0765], ["Ti", "2h", 0.5, 0.5, 0.4185], ["Ni", "1a", 0, 0, 0], ["Rh", "1b", 0, 0, 0.5], ["Rh", "2h", 0.5, 0.5, 0.2482]], "relaxed_in": "r²SCAN", "before_relaxation": {"source": "a guess, made by putting other elements into another crystal's structure, and relaxing or resizing it with learned potentials", "space_group": "P4/mmm", "cell": {"a": 3.046, "c": 19.476}, "sites": [["Ti", "2g", 0, 0, 0.1657], ["Ti", "2g", 0, 0, 0.3289], ["Ti", "2h", 0.5, 0.5, 0.0766], ["Ti", "2h", 0.5, 0.5, 0.4182], ["Ni", "1a", 0, 0, 0], ["Rh", "1b", 0, 0, 0.5], ["Rh", "2h", 0.5, 0.5, 0.2473]]}}, "values": {"formation_energy_eV_per_atom": -0.566, "energy_above_hull_meV_per_atom": 4, "cohesive_energy_eV_per_atom": 5.44, "band_gap_eV": 0.0, "states_at_fermi_level_per_eV_per_atom": 0.47, "unenhanced_sommerfeld_coefficient_mJ_per_K2_per_mol_of_atoms": 1.12, "density_g_per_cm3": 6.91, "volume_Å3_per_atom": 15.02, "magnetic_order": "none", "dimensions_of_bonding": 3, "is_polar": false, "nearest_neighbours_Å": {"Ti–Ni": 2.62, "Ti–Rh": 2.67}, "neighbours": {"Ti1, Ti2 and Ti4": "4 Rh at 2.67 to 2.68 Å and 9 Ti at 2.77 to 3.18 Å", "Ti3": "4 Ni at 2.62 Å and 9 Ti (4 at 2.77, 1 at 2.99 and 4 at 3.04 Å)", "Ni": "8 Ti at 2.62 Å and 4 Ni at 3.04 Å", "Rh1 and Rh2": "8 Ti at 2.67 to 2.68 Å and 4 Rh at 3.04 Å"}, "lowest_mixture_of_other_formulas": [{"formula": "Ti2Rh", "space_group": "I4/mmm", "share_of_atoms": 0.75, "formation_energy_eV_per_atom": -0.667, "structure_is_from": "the Materials Project"}, {"formula": "Ti2Ni", "space_group": "Fd-3m", "share_of_atoms": 0.25, "formation_energy_eV_per_atom": -0.28, "structure_is_from": "the Materials Project"}], "energy_above_that_mixture_meV_per_atom": 4}, "notes_on_the_results": {"notes": ["The relaxed crystal is itself among the listed phases, one built by analogy with a form of Ti₈NiCu₃.", "No lower state came from starting with parallel or opposed spins."]}, "run_times": {"relaxation_and_ground_state": ["The learned potential PET-OMat, first guess at the structure, which DFT may not use (12 atoms): 9 s on 4 vCPUs (Intel Xeon).", "r²SCAN single point, 7 runs (12 atoms): from 12 s (196 k-points, light settings) to 26 s (196 k-points, spin-polarised, light settings) on 4 vCPUs (AMD EPYC), summing to 2.1 min.", "r²SCAN single point, 4 runs (24 atoms, spin-polarised, light settings): from 18 s (128 k-points) to 30 s (98 k-points) on 16 vCPUs (AMD EPYC), summing to 90 s.", "r²SCAN relaxation (12 atoms, 200 k-points, 5 steps): 11 s on 16 vCPUs (AMD EPYC).", "r²SCAN single point with band energies (12 atoms, 242 k-points, bands at 147 k-points): 16 s on 16 vCPUs (AMD EPYC).", "Together these used 40 vCPU-minutes."]}}